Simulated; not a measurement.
{"formula": "Y4SbPSe2", "space_group": "P2/m", "property": "orbital make-up of the electronic states", "method": {"name": "r²SCAN+rVV10, with Löwdin's projections of the states", "program": "our DFT code", "known_error": "In our tests on 61 crystals, our DFT code and VASP agreed within 0.05 eV on a centre and 1 point on a share nine times in ten, but another choice of orbitals often changes a share by 10 to 60% of itself, and typically moves a centre by 0.1 eV, or by 0.3 for an early metal's d and 0.7 for a metal's p."}, "notes": ["Our DFT code projects the states on free atoms' orbitals, made orthogonal by Löwdin's method, and our own script averages over energy, so counts and shares are approximate.", "A shell's centre is the mean energy of the middle 80% of its filled states, over all its element's atoms, and its marks are the means around their 10% and 90% points. Its count includes its share of the bonds, so a formally empty shell has one too.", "Energies are from the Fermi level, and states are counted down to −17 eV. A shell may have gaps between its marks, so its centre is a mean and needn't be a level. Weight in a distant band can pull a mark far out, and the centre too.", "Densities of states are of both spins, and are converged to about 5%, except beside narrow peaks and in dips. Those at the Fermi level are averaged over about 0.1 eV, so beside a steep edge they take in its tail.", "The rest of the states lies in shells that aren't named, such as most elements' outer s, or in no orbital, as between the atoms. Most metals' empty p shells aren't projected on, so their neighbours' counts and shares take in part of that weight.", "The d shell of Y is wide enough to take in part of the neighbours' states, so its weight in the filled states and at the Fermi level can be too high.", "These states are calculated without spin–orbit coupling, which would split Sb 5p and Se 4p."], "structure": {"cell": {"a": 7.128, "b": 4.119, "c": 7.206, "beta": 109.37}, "sites": [["Y", "2m", 0.2375, 0, 0.7304], ["Y", "2n", 0.2485, 0.5, 0.2669], ["Sb", "1a", 0, 0, 0], ["P", "1f", 0, 0.5, 0.5], ["Se", "1e", 0.5, 0.5, 0], ["Se", "1g", 0.5, 0, 0.5]], "relaxed_in": "r²SCAN+rVV10", "starting_structure": "a calculated one from the Alexandria database"}, "values": {"filled_shells": {"Y 4d": {"electrons_per_atom": 2.1, "centre_eV": null, "lower_mark_eV": null, "upper_mark_eV": -0.4}, "Sb 5s": {"electrons_per_atom": 1.4, "centre_eV": -9.97, "lower_mark_eV": -10.2, "upper_mark_eV": -9.1}, "Sb 5p": {"electrons_per_atom": 3.9, "centre_eV": -2.97, "lower_mark_eV": -4.6, "upper_mark_eV": -2.0}, "P 3p": {"electrons_per_atom": 4.0, "centre_eV": -3.39, "lower_mark_eV": -4.5, "upper_mark_eV": -2.6}, "Se 4p": {"electrons_per_atom": 4.7, "centre_eV": -4.82, "lower_mark_eV": -5.8, "upper_mark_eV": -3.3}}, "states_at_the_fermi_level_per_eV_per_atom": 0.37, "mean_states_per_eV_per_atom_in_ranges_from_the_fermi_level": {"−1.5 to 0 eV": 0.17, "−0.3 to 0 eV": 0.35, "0 to 0.3 eV": 0.34, "0 to 1.5 eV": 0.5}, "shares_at_the_fermi_level_percent": {"Y 4d": 82, "Se 4p": 5, "Sb 5p": 4, "P 3p": 2, "the rest": 6}, "states_at_the_fermi_level_per_eV_per_atom_of_its_element": {"Y 4d": 0.61, "Sb 5s": 0.003, "Sb 5p": 0.11, "P 3p": 0.065, "Se 4p": 0.077}}, "ground_state": {"method": "r²SCAN+rVV10", "program": "our DFT code", "energy_above_hull_meV_per_atom": 39, "magnetic_order": "none"}, "notes_on_the_results": {"notes": ["Part of Y 4d lies far down, among the s bands, which pull its lower mark down to −9.4 eV, and can pull its centre too, which comes out at −3.59 eV, so neither is given as a value.", "Within 1.5 eV of the Fermi level the density of states, per eV and atom and averaged over about 0.1 eV, is highest (0.84) at the upper end of that range. Within 1.5 eV of the Fermi level it is lowest (0.026) at −1.40 eV."]}, "run_times": {"this_property": ["Our DFT code, r²SCAN+rVV10 single point with density of states (8 atoms, 324 k-points, 1,600-point k-mesh for the density of states): 33 s on 16 vCPUs (AMD EPYC)."]}}